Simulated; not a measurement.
{"formula": "Mn2FeWO6", "space_group": "P1", "property": "Bader charges", "method": {"name": "r²SCAN+U (U = 1.7 eV on Mn, 2.5 eV on Fe and 3 eV on W), with Bader's analysis of the density", "program": "our DFT code", "known_error": "In our tests on over 100 crystals, our DFT code's and VASP's mean charges of an element differed by 0.01 e in the median, and by about 0.3 e at most, in perchlorates, where our DFT code's match a calculation with all the electrons."}, "notes": ["Sites are numbered by element in the order of the structure's list, and are given only where an element's atoms differ by 0.05 e or more.", "A Bader charge is not an oxidation state: in a salt it's usually smaller, and in an alloy it also counts how the atoms share the space.", "Our own script averages the atoms' charges, and gives any maximum of the density on a bond between two like atoms of a non-metal or metalloid to those atoms.", "The values leave out spin–orbit coupling.", "The remaining notes are on the crystal's structure and ground state.", "In our tests on oxides, the gap in r²SCAN with a U missed measured ones by 0.5 eV on average, and was about as often too wide as too narrow.", "With spin–orbit coupling a gap in r²SCAN+U is usually too narrow, so it needn't be nearer the real one than the gap without.", "r²SCAN+U can choose the wrong magnetic order, or give one to a crystal that really has none.", "With a U, an order of the d orbitals can distort a crystal far more than it really does."], "caution": "The crystal's structure or ground state is in some doubt; see the notes after the results.", "values": {"mean_charges_e": {"Mn": 1.55, "Fe": 1.51, "W": 3.17, "O": -1.3}, "charges_of_unlike_sites_e": {"O1": -1.33, "O2": -1.28, "O3": -1.34, "O4": -1.26, "O5": -1.32, "O6": -1.27}, "mean_basin_volumes_Å3": {"Mn": 10.2, "Fe": 9.6, "W": 8.6, "O": 12.4}}, "structure": {"cell": {"a": 5.286, "b": 5.292, "c": 5.53, "alpha": 117.43, "beta": 91.47, "gamma": 119.3}, "sites": [["Mn", "1a", 0, 0, 0], ["Mn", "1a", 0.4925, 0.9879, 0.4834], ["Fe", "1a", 0.7721, 0.546, 0.3276], ["W", "1a", 0.2813, 0.5623, 0.8448], ["O", "1a", 0.0815, 0.7247, 0.1225], ["O", "1a", 0.1635, 0.7041, 0.6335], ["O", "1a", 0.399, 0.4705, 0.1296], ["O", "1a", 0.5326, 0.4598, 0.6458], ["O", "1a", 0.6447, 0.0334, 0.1155], ["O", "1a", 0.9291, 0.1088, 0.6478]], "relaxed_in": "r²SCAN+U (U = 1.7 eV on Mn, 2.5 eV on Fe and 3 eV on W)", "starting_structure": "a calculated one from the Materials Project"}, "ground_state": {"method": "r²SCAN+U", "program": "our DFT code", "energy_above_hull_meV_per_atom": 33, "magnetic_order": "antiferromagnetic"}, "notes_on_the_results": {"notes": ["The remaining notes are on the crystal's structure and ground state.", "The crystal's relaxation began in space group R3 with 10 atoms in the primitive cell, and didn't keep that symmetry.", "The lowest calculated mixture of competing phases rests on the fitted energy of Fe, with which that metal's compounds are usually off by 0.1 eV for each of its atoms, and seldom by over 0.3. Alloys and other metal-rich compounds of Fe are left out in r²SCAN+U, and one of them might lower the mixture."]}, "run_times": {"this_property": ["Our DFT code, r²SCAN+U single point with Bader charges (20 atoms, 196 k-points, spin-polarised): 61 s on 16 vCPUs (AMD EPYC)."]}}